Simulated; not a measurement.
{"material": "amorphous SiO₂/largely crystalline HfO₂ with an oxide layer of 75% Li and 25% Th", "family": "dipole layers between amorphous silica and largely crystalline hafnia", "design": {"dopant": "Th", "codopant": "Li", "share": 75}, "added_cations_1e14_per_cm2": {"Li": 5.44, "Th": 1.81}, "method": "Learned potentials made this structure. NEP89 quenched the two films, and PET-MAD relaxed them, and then, with every mass set to 25 u, melted the middle of the stack at 5000 K, held it at 3200 K for 4.5 ps, cooled it to 1400 K in 9 ps and then to 100 K, and relaxed it. r²SCAN at 500 eV (PAW, Γ point, dipole correction) then relaxed it for up to 12 steps, towards 0.12 eV/Å. Atoms tagged 0 stayed where the potentials put them, and those tagged 2 moved as one body. The undoped stacks' and crystalline oxides' values were calculated beforehand in the DFT code, with the same PAW files. A threshold shift is the vacuum step of a blank, which is the same stack with a layer of HfO₂, less this stack's.", "check_against_measurements": "This method missed its check: for six elements, differences between mean shifts were 0.32 V off, where 0.25 was allowed and predicting no change gives 0.44. That supports a large change's direction, and not its size. The other quantities are unchecked. No measured shift was compared for Li. No measured shift was compared for Th.", "limits": "There is no silicon channel, gate metal or fixed charge, and the layer was put at the interface by hand. The potentials have no explicit long-range electrostatics. PET-MAD's energies favour large dipoles more than r²SCAN's do, so it probably exaggerates differences between layers. The slab's free faces can set its gap. The melt's height is fixed by an assumed volume for each oxide, which the added thickness mostly repeats.", "note": "This is one small glass. Its step scatters from glass to glass by 0.6 to 1.2 V, depending on the layer, so only the mean of many is a prediction. A state's shares are as the DFT code divides it among the atoms, and another division would give other shares.", "zero_of_the_shifts": "The blank only adds HfO₂ to HfO₂, which should shift nothing, yet its vacuum step lies 0.26 ± 0.05 V from that of the stack with no layer, for an unknown cause. So the zero of these shifts is unsure by about that much, and those from the blank were mostly more negative than the measured ones.", "threshold_shift_of_all_cells_V": {"mean": -0.895, "standard_error": 0.072, "cells": 128, "mean_from_the_stack_with_no_layer": -0.631}, "r2SCAN": {"vacuum_step_hafnia_less_silica_eV": 0.893, "slab_gap_eV": 3.258, "highest_filled_state_shares": {"O": 0.94, "Si": 0.0, "Hf": 0.05, "Li": 0.0, "Th": 0.0}, "lowest_empty_state_shares": {"O": 0.68, "Si": 0.26, "Hf": 0.0, "Li": 0.05, "Th": 0.0}, "threshold_shift_V": -2.183, "largest_force_left_eV_per_angstrom": 0.118, "dopants": {"Li": {"effective_coordination_number": 3.0, "oxygen_bond_angstrom": 1.968, "share_of_its_oxygens_on_Si": 0.79, "share_of_its_oxygens_on_Hf": 0.42}, "Th": {"effective_coordination_number": 4.97, "oxygen_bond_angstrom": 2.301, "share_of_its_oxygens_on_Si": 0.5, "share_of_its_oxygens_on_Hf": 0.7}}, "Si_O_Si_bridges": 41, "oxygens_on_one_Si": 15, "O_O_bonds": 0}, "structure_from_the_learned_potentials": {"cell_angstrom": [10.5, 10.5, 28.0], "elements": "O Si O Si O O O Si Si Si Si O O O O O O O Si O O O O O O O O Si Si O O O Si Si Si Si O O O O O Si O Si Si O O Si O O O Si Si Si O O Si O O O O O O O O O O Si Si O O Si O O O Hf Hf O O O O Hf Hf O O Hf O O O Hf Hf O Hf O O O O O O Hf Hf Hf O Hf Hf O O O O O O O O O Hf Hf Hf O O O O Hf Hf O O O Hf O O Hf O Hf Hf O Hf O O O O Hf O O O O Li Li Th O Th O O Li Li Li O O O O Li", "tags": "000111001000100001110011001000101100001100001110000111111100111110111110122111221122221221111121112222111211111111122221222222111121212122122222111111111111111", "positions_angstrom": [[5.39, 8.342, 5.839], [2.246, 3.444, 5.922], [2.34, 6.485, 7.906], [0.751, 8.997, 11.239], [8.812, 4.97, 10.563], [5.981, 0.754, 11.797], [1.194, 2.421, 5.205], [0.856, 8.887, 6.421], [7.633, 3.859, 10.131], [4.861, 2.137, 6.537], [2.404, 6.354, 6.277], [0.125, 1.775, 7.53], [2.444, 6.518, 12.916], [1.341, 10.381, 5.983], [5.27, 7.155, 8.154], [6.27, 3.005, 6.549], [5.158, 4.375, 8.397], [6.466, 2.534, 9.49], [0.867, 6.334, 12.67], [4.265, 9.32, 12.626], [3.773, 2.955, 5.63], [7.704, 4.504, 8.433], [3.629, 5.354, 16.587], [6.458, 6.642, 12.983], [3.962, 6.274, 5.909], [1.108, 8.76, 8.018], [1.966, 8.228, 10.313], [6.443, 4.4, 7.402], [5.823, 9.786, 6.452], [7.312, 9.922, 5.863], [7.693, 0.064, 10.141], [1.628, 7.661, 5.682], [5.726, 5.436, 12.146], [8.903, 0.515, 14.098], [0.986, 2.712, 8.51], [5.941, 8.342, 9.01], [6.418, 5.698, 6.41], [5.719, 9.681, 8.081], [2.362, 2.262, 12.362], [1.098, 10.361, 11.96], [4.353, 1.982, 8.088], [0.433, 1.247, 6.026], [5.031, 0.62, 5.979], [8.786, 10.09, 6.416], [2.82, 1.908, 10.87], [5.318, 8.922, 10.366], [3.681, 0.543, 10.67], [1.553, 7.498, 8.92], [9.752, 8.802, 6.153], [9.444, 0.815, 5.564], [1.853, 4.984, 5.587], [2.184, 5.3, 15.915], [10.328, 5.19, 10.106], [4.831, 10.14, 11.375], [3.844, 3.139, 10.384], [9.951, 9.162, 10.195], [7.534, 1.058, 11.417], [9.984, 1.767, 13.967], [0.121, 3.906, 9.157], [8.699, 10.322, 8.031], [7.572, 8.164, 9.156], [4.698, 6.334, 11.198], [8.784, 7.375, 15.702], [0.252, 6.546, 9.296], [1.607, 1.883, 9.759], [2.088, 3.343, 7.521], [0.866, 5.011, 16.885], [8.587, 9.431, 9.43], [4.936, 2.967, 9.227], [8.247, 2.497, 11.041], [10.386, 6.038, 13.939], [5.295, 6.881, 6.552], [3.744, 7.607, 18.12], [7.79, 0.408, 22.791], [7.462, 9.158, 20.978], [4.718, 5.733, 18.429], [0.061, 9.043, 18.633], [0.771, 0.398, 19.053], [10.231, 0.413, 22.74], [4.933, 9.164, 20.782], [4.337, 1.006, 14.742], [4.851, 2.406, 18.718], [1.099, 3.908, 21.266], [2.539, 3.906, 22.793], [4.98, 7.412, 22.74], [8.936, 5.658, 22.366], [9.309, 3.185, 17.33], [7.79, 3.908, 22.795], [2.212, 2.158, 20.979], [1.286, 2.094, 18.146], [7.556, 7.439, 17.292], [3.136, 1.632, 18.154], [7.481, 4.01, 17.249], [5.806, 0.481, 19.112], [2.54, 0.407, 22.793], [8.757, 8.576, 18.353], [6.04, 2.297, 16.953], [7.546, 0.703, 14.953], [7.462, 2.159, 20.979], [3.684, 5.657, 22.368], [3.685, 9.156, 22.366], [6.349, 3.909, 21.268], [0.805, 8.759, 16.825], [3.107, 8.298, 16.221], [10.438, 5.474, 18.655], [2.212, 9.158, 20.978], [1.118, 1.904, 16.179], [6.184, 7.42, 19.066], [6.205, 5.756, 16.965], [0.72, 5.223, 11.475], [1.961, 4.211, 14.737], [6.333, 3.963, 19.043], [4.123, 9.944, 16.916], [1.81, 6.839, 15.52], [5.791, 0.54, 15.969], [1.099, 0.408, 21.267], [8.936, 2.158, 22.368], [10.231, 3.913, 22.737], [10.185, 2.165, 20.782], [4.465, 7.556, 14.997], [7.79, 7.408, 22.792], [1.1, 7.408, 21.265], [8.935, 9.158, 22.367], [2.54, 7.406, 22.791], [10.184, 9.167, 20.781], [10.183, 5.667, 20.781], [5.137, 9.155, 18.568], [8.573, 5.681, 18.068], [6.444, 4.428, 11.11], [4.264, 7.353, 13.034], [2.212, 5.656, 20.978], [0.058, 8.019, 15.075], [6.349, 7.408, 21.267], [0.83, 7.241, 19.125], [6.349, 0.407, 21.266], [3.781, 4.089, 18.866], [7.462, 5.657, 20.98], [10.231, 7.413, 22.737], [0.922, 3.829, 19.185], [3.685, 2.157, 22.368], [4.934, 2.164, 20.784], [4.98, 3.912, 22.739], [4.981, 0.409, 22.739], [4.933, 5.666, 20.783], [5.082, 5.565, 15.276], [3.034, 4.224, 13.148], [2.192, 0.875, 14.288], [0.29, 7.847, 12.309], [10.124, 3.677, 15.254], [9.789, 9.742, 14.49], [6.466, 9.158, 16.956], [7.123, 1.018, 8.615], [7.961, 6.189, 14.247], [4.352, 5.8, 9.505], [2.099, 9.28, 14.697], [4.751, 4.888, 13.327], [8.026, 4.403, 15.336], [8.51, 0.39, 12.504], [10.404, 1.378, 11.986]]}, "structure_after_r2SCAN": {"cell_angstrom": [10.5, 10.5, 28.0], "elements": "O Si O Si O O O Si Si Si Si O O O O O O O Si O O O O O O O O Si Si O O O Si Si Si Si O O O O O Si O Si Si O O Si O O O Si Si Si O O Si O O O O O O O O O O Si Si O O Si O O O Hf Hf O O O O Hf Hf O O Hf O O O Hf Hf O Hf O O O O O O Hf Hf Hf O Hf Hf O O O O O O O O O Hf Hf Hf O O O O Hf Hf O O O Hf O O Hf O Hf Hf O Hf O O O O Hf O O O O Li Li Th O Th O O Li Li Li O O O O Li", "tags": "000111001000100001110011001000101100001100001110000111111100111110111110122111221122221221111121112222111211111111122221222222111121212122122222111111111111111", "positions_angstrom": [[5.39, 8.342, 5.839], [2.246, 3.444, 5.922], [2.34, 6.485, 7.906], [0.748, 8.958, 11.226], [8.814, 4.948, 10.56], [5.973, 0.747, 11.769], [1.194, 2.421, 5.205], [0.856, 8.887, 6.421], [7.636, 3.835, 10.128], [4.861, 2.137, 6.537], [2.404, 6.354, 6.277], [0.125, 1.775, 7.53], [2.473, 6.483, 12.852], [1.341, 10.381, 5.983], [5.27, 7.155, 8.154], [6.27, 3.005, 6.549], [5.158, 4.375, 8.397], [6.478, 2.518, 9.452], [0.906, 6.278, 12.625], [4.265, 9.306, 12.617], [3.773, 2.955, 5.63], [7.704, 4.504, 8.433], [3.662, 5.205, 16.524], [6.481, 6.638, 12.895], [3.962, 6.274, 5.909], [1.108, 8.76, 8.018], [1.977, 8.212, 10.303], [6.443, 4.4, 7.402], [5.823, 9.786, 6.452], [7.312, 9.922, 5.863], [7.686, 0.045, 10.127], [1.628, 7.661, 5.682], [5.725, 5.442, 12.08], [8.93, 0.399, 14.058], [0.986, 2.712, 8.51], [5.941, 8.342, 9.01], [6.418, 5.698, 6.41], [5.719, 9.681, 8.081], [2.372, 2.216, 12.344], [1.107, 10.325, 11.916], [4.353, 1.982, 8.088], [0.433, 1.247, 6.026], [5.031, 0.62, 5.979], [8.786, 10.09, 6.416], [2.827, 1.872, 10.856], [5.33, 8.919, 10.363], [3.682, 0.507, 10.634], [1.553, 7.498, 8.92], [9.752, 8.802, 6.153], [9.444, 0.815, 5.564], [1.853, 4.984, 5.587], [2.223, 5.164, 15.844], [10.321, 5.192, 10.087], [4.828, 10.126, 11.375], [3.852, 3.108, 10.378], [9.948, 9.121, 10.176], [7.537, 1.022, 11.42], [9.964, 1.678, 13.893], [0.121, 3.906, 9.157], [8.699, 10.322, 8.031], [7.572, 8.155, 9.12], [4.706, 6.334, 11.13], [8.829, 7.266, 15.61], [0.24, 6.546, 9.267], [1.622, 1.873, 9.736], [2.088, 3.343, 7.521], [0.906, 4.874, 16.805], [8.586, 9.416, 9.427], [4.949, 2.963, 9.23], [8.236, 2.468, 11.033], [10.421, 5.935, 13.865], [5.295, 6.881, 6.552], [3.783, 7.457, 18.065], [7.846, 0.241, 22.692], [7.518, 8.991, 20.878], [4.773, 5.577, 18.373], [0.097, 8.886, 18.559], [0.856, 0.227, 18.951], [10.287, 0.246, 22.641], [4.99, 8.998, 20.682], [4.428, 0.879, 14.685], [4.879, 2.266, 18.632], [1.156, 3.741, 21.167], [2.595, 3.74, 22.694], [5.037, 7.246, 22.64], [8.992, 5.492, 22.267], [9.337, 3.066, 17.24], [7.846, 3.741, 22.696], [2.269, 1.991, 20.88], [1.301, 1.946, 18.059], [7.604, 7.293, 17.218], [3.166, 1.548, 17.98], [7.494, 3.873, 17.15], [5.842, 0.327, 18.989], [2.596, 0.24, 22.693], [8.791, 8.476, 18.245], [6.082, 2.173, 16.873], [7.59, 0.56, 14.934], [7.518, 1.993, 20.88], [3.741, 5.491, 22.268], [3.742, 8.99, 22.267], [6.406, 3.743, 21.169], [0.876, 8.614, 16.75], [3.106, 8.17, 16.205], [10.466, 5.313, 18.579], [2.268, 8.991, 20.879], [1.12, 1.759, 16.085], [6.247, 7.265, 18.976], [6.243, 5.612, 16.87], [0.76, 5.192, 11.411], [1.995, 4.088, 14.654], [6.376, 3.818, 18.95], [4.148, 9.798, 16.859], [1.846, 6.699, 15.446], [5.837, 0.395, 15.945], [1.155, 0.242, 21.168], [8.992, 1.992, 22.269], [10.287, 3.747, 22.638], [10.241, 1.998, 20.683], [4.488, 7.436, 14.968], [7.847, 7.241, 22.693], [1.156, 7.242, 21.165], [8.992, 8.991, 22.268], [2.596, 7.24, 22.692], [10.24, 9.001, 20.682], [10.24, 5.5, 20.682], [5.185, 8.992, 18.489], [8.614, 5.545, 17.966], [6.428, 4.398, 11.066], [4.276, 7.33, 13.032], [2.268, 5.49, 20.879], [0.102, 7.91, 15.013], [6.406, 7.242, 21.168], [0.856, 7.078, 19.019], [6.405, 0.241, 21.167], [3.832, 3.95, 18.816], [7.519, 5.491, 20.881], [10.287, 7.246, 22.638], [0.966, 3.673, 19.086], [3.741, 1.99, 22.269], [4.991, 1.997, 20.685], [5.036, 3.746, 22.64], [5.037, 0.243, 22.64], [4.99, 5.5, 20.684], [5.102, 5.454, 15.228], [3.095, 4.084, 13.112], [2.269, 0.765, 14.292], [0.303, 7.785, 12.27], [10.152, 3.571, 15.185], [9.849, 9.646, 14.424], [6.489, 8.987, 16.857], [7.083, 0.972, 8.63], [7.982, 6.084, 14.173], [4.318, 5.785, 9.474], [2.165, 9.156, 14.623], [4.766, 4.881, 13.26], [8.054, 4.276, 15.228], [8.501, 0.292, 12.468], [10.449, 1.328, 12.008]]}, "run_times": ["melt and quench of 2 cells with the learned potential PET-MAD, 64 runs (159 atoms): 2,558 to 6,768 s each on 4 vCPUs (AMD EPYC, Intel Xeon).", "r²SCAN relaxation, 128 runs (159 atoms): 116 to 1,027 s each on 16 vCPUs (AMD EPYC, Intel Xeon).", "HSE06 single point, 4 runs (159 atoms): 545 to 753 s each on 16 vCPUs (Intel Xeon)."]}